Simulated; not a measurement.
{"conductor": "NiAl (CsCl type)", "space_group": "Pm-3m (221)", "shape": "a free-standing (110) film", "atoms_in_the_bare_cut's_repeat": "Al7Ni7", "nominal_thickness_nm_at_r²SCAN's_lattice": 1.42, "series": ["The (110) films of NiAl (CsCl type)"], "about": "The ballistic conductance counts the channels that are open along the current, with the atoms at rest. It's the most that this perfect periodic structure could pass, with ideal contacts, and isn't a resistivity: a real line conducts far less once it's longer than a mean free path, and roughness can scatter its surface's states most.", "method": "Plane-wave PAW DFT in VASP, in r²SCAN, PBEsol and RPBE, at 450 eV, with the datasets Al and Ni, about 15 Å of vacuum and no dipole correction. The structure is r²SCAN's, and in PBEsol and RPBE it's scaled evenly to that method's own bulk volume, without being relaxed again. The self-consistent run, which gives the work function, has a Gaussian smearing of 0.06 eV, and k-points that span 60 Å or more. In its fixed potential we took the bands and their slopes at 1688 k-points in r²SCAN, on a mesh that is 3 times as fine near the Fermi level. Our own script then continued each level linearly across its cell of that mesh, found the chemical potential at 300 K, and averaged the number of open channels over the electrons' energies. The bulk's values are calculated likewise, along the same direction. The nominal thickness is that of a layer that holds the conductor's atoms at the bulk's mean volume for an atom. The excess energy is at 0 K, over as much of the bulk crystal as its atoms make. 1 fΩ m² is 10⁻¹⁵ Ω m², and one quantum is 77.5 µS.", "structure_found_by": "It's a flat cut through the crystal. It keeps r²SCAN's bulk lattice along its plane, in the shortest repeat. PBEsol relaxed all its atoms, both as cut and from a shaken start with no symmetry. The shaken one ended no lower, to within 6 meV, so r²SCAN then relaxed the other. Longer repeats and other packings weren't searched, so it needn't be the lowest form, and a real film might reconstruct or break up. r²SCAN's relaxation has 0.1 eV of smearing, and k-points that span 40 Å or more. With those it also tried a start with parallel moments and one with mixed signs. No moment of 0.1 μB stayed that lowers the cell by 3 meV, so the final runs start with no spin.", "tests": "Our sums gave free electrons' exact conductance within 1% in one, two and three dimensions, but they can miscount at a node or a small gap, usually upwards, unless the mesh there is very fine. Several metals' bulk conductances are within about 1% of those that a second code, our DFT code, gave by another method, and CoSi's and CuAl2's within 3%. A finer mesh moved most tested bulks' by at most about 1%. In seven films, of Cu, Ru, Mo, NiAl, MoP, CoSi and NbAs, a cutoff of 600 eV, 5 Å more vacuum, denser k-points or a finer mesh for the bands moved r²SCAN's conductance by at most 1.1%, its excess energy by 0.4% and its work function by 0.03 eV (0.7%). ", "lab_check": "The conductance hasn't been checked against measurements. The work functions missed our check, on 24 clean faces of ten elements, in films of 1.5 nm or more, against Derry, Kern and Worth's recommended values (as arXiv:1902.07811 quotes them). On average r²SCAN's were 0.28 eV (5.9%) off, PBEsol's 0.20 eV (4.2%) and RPBE's 0.41 eV (8.7%), mostly too low, where our mark was 5%. Their changes between faces were 38 to 43% off, against a mark of 35%, though about 89% had the right sign.", "results": {"r²SCAN": {"ballistic_conductance_along": {"[001]": {"in_quanta_of_2e2_over_h_per_nm_of_width": 17.5, "per_area_of_the_cross_section_per_fOhm_m2": 0.957, "the_bulk's_per_fOhm_m2": 0.988, "over_the_bulk's": 0.969, "quanta_with_the_chemical_potential_shifted_by_eV": {"-0.2": 17.0, "-0.1": 17.1, "+0.1": 18.0, "+0.2": 17.0}, "conductivity_over_the_bulk's_if_all_states_had_one_lifetime": 0.794}, "[1-10]": {"in_quanta_of_2e2_over_h_per_nm_of_width": 16.5, "per_area_of_the_cross_section_per_fOhm_m2": 0.901, "the_bulk's_per_fOhm_m2": 1.03, "over_the_bulk's": 0.877, "quanta_with_the_chemical_potential_shifted_by_eV": {"-0.2": 15.6, "-0.1": 15.8, "+0.1": 17.4, "+0.2": 17.4}, "conductivity_over_the_bulk's_if_all_states_had_one_lifetime": 0.768}}, "density_of_states_at_the_chemical_potential_per_eV_and_atom_of_the_conductor": 0.454, "the_bulk's_density_of_states": 0.391, "work_function_eV": 4.84, "excess_energy_eV_per_atom": 0.185, "excess_energy_per_nominal_surface_J_m2": 1.79}, "PBEsol": {"lengths_scaled_by": 1.0003, "ballistic_conductance_along": {"[001]": {"in_quanta_of_2e2_over_h_per_nm_of_width": 17.6, "per_area_of_the_cross_section_per_fOhm_m2": 0.965, "the_bulk's_per_fOhm_m2": 0.995, "over_the_bulk's": 0.97, "quanta_with_the_chemical_potential_shifted_by_eV": {"-0.2": 17.2, "-0.1": 17.3, "+0.1": 18.1, "+0.2": 17.0}, "conductivity_over_the_bulk's_if_all_states_had_one_lifetime": 0.787}, "[1-10]": {"in_quanta_of_2e2_over_h_per_nm_of_width": 17.1, "per_area_of_the_cross_section_per_fOhm_m2": 0.936, "the_bulk's_per_fOhm_m2": 1.03, "over_the_bulk's": 0.908, "quanta_with_the_chemical_potential_shifted_by_eV": {"-0.2": 15.7, "-0.1": 16.2, "+0.1": 17.9, "+0.2": 17.8}, "conductivity_over_the_bulk's_if_all_states_had_one_lifetime": 0.793}}, "density_of_states_at_the_chemical_potential_per_eV_and_atom_of_the_conductor": 0.48, "the_bulk's_density_of_states": 0.401, "work_function_eV": 4.83, "excess_energy_eV_per_atom": 0.188, "excess_energy_per_nominal_surface_J_m2": 1.82}, "RPBE": {"lengths_scaled_by": 1.0186, "ballistic_conductance_along": {"[001]": {"in_quanta_of_2e2_over_h_per_nm_of_width": 17.2, "per_area_of_the_cross_section_per_fOhm_m2": 0.921, "the_bulk's_per_fOhm_m2": 0.966, "over_the_bulk's": 0.954, "quanta_with_the_chemical_potential_shifted_by_eV": {"-0.2": 17.0, "-0.1": 17.0, "+0.1": 17.7, "+0.2": 16.6}, "conductivity_over_the_bulk's_if_all_states_had_one_lifetime": 0.77}, "[1-10]": {"in_quanta_of_2e2_over_h_per_nm_of_width": 17.3, "per_area_of_the_cross_section_per_fOhm_m2": 0.931, "the_bulk's_per_fOhm_m2": 0.997, "over_the_bulk's": 0.934, "quanta_with_the_chemical_potential_shifted_by_eV": {"-0.2": 15.6, "-0.1": 16.1, "+0.1": 18.0, "+0.2": 17.7}, "conductivity_over_the_bulk's_if_all_states_had_one_lifetime": 0.815}}, "density_of_states_at_the_chemical_potential_per_eV_and_atom_of_the_conductor": 0.512, "the_bulk's_density_of_states": 0.425, "work_function_eV": 4.63, "excess_energy_eV_per_atom": 0.155, "excess_energy_per_nominal_surface_J_m2": 1.44}}, "agreement_on_the_conductance_per_area": {"[001]": {"range_across_methods_as_percent_of_their_mean": 5, "it_is": "within 3% of the bulk's in at least one method"}, "[1-10]": {"range_across_methods_as_percent_of_their_mean": 4, "it_is": "below the bulk's in every method"}}, "inside_the_film": {"about": "In r²SCAN. The shares of the conductance along [001] weigh each state by its projections on the atoms' spheres, which favour d orbitals.", "layers": 7, "spacings_of_the_top_layers_in_the_bulk_and_here_A": [[2.023, 2.016], [2.023, 2.013], [2.023, 2.032]], "percent_of_the_conductance_by_layer_from_the_top": [["AlNi", 16.4], ["AlNi", 13.5], ["AlNi", 13.5], ["AlNi", 13.3], ["AlNi", 13.5], ["AlNi", 13.5], ["AlNi", 16.4]]}, "structure_in_r²SCAN": {"repeat_A": [[2.8616, 0.0, 0.0], [0.0, 4.0469, 0.0]], "currents'_directions": {"[001]": [1.0, 0.0, 0.0], "[1-10]": [0.0, 1.0, 0.0]}, "atoms_A": [["Al", 1.431, 2.023, 7.401], ["Ni", 0.0, 0.0, 7.576], ["Al", 1.431, 0.0, 9.49], ["Ni", 0.0, 2.023, 9.519], ["Al", 1.431, 2.023, 11.53], ["Ni", 0.0, 0.0, 11.507], ["Al", 1.431, 0.0, 13.55], ["Ni", 0.0, 2.023, 13.55], ["Al", 1.431, 2.023, 15.57], ["Ni", 0.0, 0.0, 15.593], ["Al", 1.431, 0.0, 17.61], ["Ni", 0.0, 2.023, 17.581], ["Al", 1.431, 2.023, 19.699], ["Ni", 0.0, 0.0, 19.524]]}, "run_times": ["r²SCAN relaxation of a bulk crystal, in VASP, 2 runs (2 atoms): 11 to 27 s each on 16 vCPUs (AMD EPYC).", "r²SCAN bands of a bulk crystal, in VASP (2 atoms): 209 s on 16 vCPUs (AMD EPYC).", "PBEsol relaxation of a bulk crystal, in VASP, 2 runs (2 atoms): 7 to 8 s each on 16 vCPUs (AMD EPYC).", "PBEsol bands of a bulk crystal, in VASP (2 atoms): 84 s on 16 vCPUs (AMD EPYC).", "RPBE relaxation of a bulk crystal, in VASP, 2 runs (2 atoms): 8 to 10 s each on 16 vCPUs (AMD EPYC).", "RPBE bands of a bulk crystal, in VASP (2 atoms): 85 s on 16 vCPUs (AMD EPYC).", "PBEsol relaxation of a film, in VASP, 2 runs (14 atoms): 160 to 310 s each on 16 vCPUs (AMD EPYC, Intel Xeon).", "r²SCAN relaxation of a film, in VASP (14 atoms): 283 s on 16 vCPUs (Intel Xeon).", "r²SCAN single point of a film, in VASP, 2 runs (14 atoms): 564 to 866 s each on 16 vCPUs (AMD EPYC, Intel Xeon).", "r²SCAN bands of a film, in VASP (14 atoms): 7,415 s on 16 vCPUs (Intel Xeon).", "r²SCAN single point of a bulk crystal, in VASP (2 atoms): 75 s on 16 vCPUs (AMD EPYC).", "PBEsol bands of a film, in VASP (14 atoms): 2,795 s on 16 vCPUs (Intel Xeon).", "PBEsol single point of a bulk crystal, in VASP (2 atoms): 38 s on 16 vCPUs (AMD EPYC).", "RPBE bands of a film, in VASP (14 atoms): 3,620 s on 16 vCPUs (Intel Xeon).", "RPBE single point of a bulk crystal, in VASP (2 atoms): 42 s on 16 vCPUs (AMD EPYC)."]}